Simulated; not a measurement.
{"formula": "Zr3Co2Ge3", "space_group": "Cmcm", "property": "magnetic ground state among collinear orders", "method": {"name": "r²SCAN", "program": "dft", "known_error": "On metals of V to Ni other than oxides and halides in our tests, it told rightly whether a magnet has a net moment or is an antiferromagnet in 82 of 96, made strong magnets' net moments 14% too large on average, and gave moments to 13 of 22 that have no magnetic order. Its competing phases and elements may have used any of our builds. Put on one zero, their energies agreed within 0.13 meV per atom in nine of ten, but about one magnetic run in fifty ended in another state."}, "notes": ["The moments are spins alone, and a site's is that within a sphere whose radius is about 0.4 of its atom's shortest bond.", "A label such as Zr1 counts that element's sites, in the structure's order.", "r²SCAN puts the magnetic metals Cr, Fe and Co too low in energy beside many of their compounds, so one that has been made can seem unstable, most of all where that element is among its competing phases.", "Plain r²SCAN's moments in the antiferromagnetic metals that we tested were about right where the measured ones are large, but 1 to 2 μB too high where those are about 2 μB or less. Plain r²SCAN also gives moments, small or large, to many metals that have no magnetic order."], "caution": "Some of these results are doubtful; see the notes after them.", "structure": {"cell": {"a": 3.924, "b": 10.127, "c": 13.219}, "sites": [["Zr", "4c", 0, 0.135, 0.25], ["Zr", "8f", 0, 0.4208, 0.1137], ["Co", "8f", 0, 0.2762, 0.5839], ["Ge", "4c", 0, 0.8378, 0.25], ["Ge", "8f", 0, 0.1126, 0.0451]], "relaxed_in": "r²SCAN", "starting_structure": "a calculated one, made by putting other elements into a structure from the Materials Project or the Crystallography Open Database and relaxing it with the learned potential PET-OMat"}, "values": {"magnetic_order": "antiferromagnetic", "kind_of_order_is_decided_in_this_method": false, "net_moment_μB_per_formula_unit": 0.0, "site_moments_μB": {"Zr1": [0.11, -0.11], "Co": [1.03, -1.03]}, "list_of_orders": [{"order": "the ground state's order (spins opposed in none of the Co–Co pairs at 3.01 Å, none at 4.39 Å, all at 5.04 Å and all at 6.03 Å)", "energy_meV_per_magnetic_atom": -2.5}, {"order": "parallel spins", "energy_meV_per_magnetic_atom": 0}, {"order": "spins opposed in half of the Co–Co pairs at 3.01 Å, none at 4.39 Å, none at 5.04 Å and all at 6.03 Å", "energy_meV_per_magnetic_atom": 13.1}, {"order": "spins opposed in half of the Co–Co pairs at 3.01 Å, none at 4.39 Å, none at 5.04 Å and none at 6.03 Å", "energy_meV_per_magnetic_atom": 15.0}, {"order": "spins opposed in all of the Co–Co pairs at 3.01 Å, none at 4.39 Å, none at 5.04 Å and none at 6.03 Å", "energy_meV_per_magnetic_atom": 50}]}, "ground_state": {"method": "r²SCAN", "program": "dft", "energy_above_hull_meV_per_atom": 26}, "notes_on_the_results": {"notes": ["By their coarse meshes of k-points, the list's energies can be several meV off.", "The magnetic order is undecided, since the lowest states are too close to rank with confidence. One of them has a net moment of 2.0 μB per formula unit, and the values are for another. Spins are parallel out to 4.39 Å, and opposed in all of the Co–Co pairs at 5.05 Å and in all at 5.43 Å. The spins form alternating (010) layers, 5.1 Å apart.", "This is the lowest state found from 15 collinear starts. The list's distances and energies, per Co, are from rougher runs with fewer k-points, on the structure relaxed from parallel spins. With the two compared states relaxed and with the full k-points, this state lies 2.0 meV per Co below parallel spins. The list leaves out further states, from +17.3 up."]}}